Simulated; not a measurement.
{"formula": "RbKSnCl4", "space_group": "I4mm", "property": "Bader charges", "method": {"name": "r²SCAN+rVV10, with Bader's analysis of the density", "program": "our DFT code", "known_error": "In our tests on over 100 crystals, our DFT code's and VASP's mean charges of an element differed by 0.01 e in the median, and by about 0.3 e at most, in perchlorates, where our DFT code's match a calculation with all the electrons."}, "notes": ["Sites are numbered by element in the order of the structure's list, and are given only where an element's atoms differ by 0.05 e or more.", "A Bader charge is not an oxidation state: in a salt it's usually smaller, and in an alloy it also counts how the atoms share the space.", "Our own script averages the atoms' charges, and gives any maximum of the density on a bond between two like atoms of a non-metal or metalloid to those atoms.", "The values leave out spin–orbit coupling.", "The remaining notes are on the crystal's structure and ground state.", "The gap of a halide in r²SCAN+rVV10 is typically 25 to 35% too narrow, by our tests.", "With spin–orbit coupling a gap in r²SCAN+rVV10 is usually too narrow, so it needn't be nearer the real one than the gap without."], "values": {"mean_charges_e": {"Rb": 0.89, "K": 0.89, "Sn": 1.32, "Cl": -0.78}, "charges_of_unlike_sites_e": {"Cl1": -0.82, "Cl2": -0.78, "Cl3": -0.75}, "mean_basin_volumes_Å3": {"Rb": 31.4, "K": 24.4, "Sn": 20.4, "Cl": 37.4}}, "structure": {"cell": {"a": 5.456, "c": 16.166}, "sites": [["Rb", "2a", 0, 0, 0], ["K", "2a", 0, 0, 0.2747], ["Sn", "2a", 0, 0, 0.6386], ["Cl", "2a", 0, 0, 0.4609], ["Cl", "2a", 0, 0, 0.8056], ["Cl", "4b", 0, 0.5, 0.1452]], "relaxed_in": "r²SCAN+rVV10", "starting_structure": "a calculated one from the Alexandria database"}, "ground_state": {"method": "r²SCAN+rVV10", "program": "our DFT code", "energy_above_hull_meV_per_atom": 93, "magnetic_order": "none"}, "notes_on_the_results": {"notes": ["The basins leave out 6% of the cell, where the density is under 0.001 electrons per bohr³."]}, "run_times": {"this_property": ["Our DFT code, r²SCAN+rVV10 single point with Bader charges (7 atoms, 147 k-points): 44 s on 4 vCPUs (Intel Xeon)."]}}